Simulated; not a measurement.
{"formula": "Ba2Ag3In", "space_group": "Cm", "property": "electric field gradients and quadrupole couplings", "method": {"name": "r²SCAN", "program": "dft", "known_error": "In our tests on 74 crystals, 83 quadrupole couplings of various elements lay typically 10% from the measured ones, and within 25% four times in five, though small ones can be far off."}, "notes": ["The gradients are for atoms at rest. Vzz is the tensor's principal value of largest size. A coupling is the size of eQVzz/h, for the isotope's tabulated quadrupole moment Q (Stone, IAEA, INDC(NDS)-0833, 2021). A site's number counts its element's sites in the structure's order.", "Spin–orbit coupling is left out, which can move the gradients at and beside In. In our tests it moved some heavy elements' by next to nothing, and Bi's in Bi₂Se₃ by over half."], "caution": "Some of these results are doubtful; see the notes after them.", "values": {"sites": {"Ba1": {"Vzz_1e21_V_per_m2": 2.28, "asymmetry": 0.04, "isotope": "137Ba", "quadrupole_coupling_size_MHz": 13.0, "highest_NQR_line_MHz": 6.51}, "Ba2": {"Vzz_1e21_V_per_m2": 3.74, "asymmetry": 0.12, "isotope": "137Ba", "quadrupole_coupling_size_MHz": 21.3, "highest_NQR_line_MHz": 10.7}, "Ag1": {"Vzz_1e21_V_per_m2": 4.65, "asymmetry": 0.83}, "Ag2": {"Vzz_1e21_V_per_m2": 10.0, "asymmetry": 0.71}, "Ag3": {"Vzz_1e21_V_per_m2": -6.13, "asymmetry": 0.96}, "In": {"Vzz_1e21_V_per_m2": 7.17, "asymmetry": 0.07, "Vzz_axis": "along a", "isotope": "115In", "quadrupole_coupling_size_MHz": 134, "highest_NQR_line_MHz": 22.3}}}, "structure": {"cell": {"a": 11.461, "b": 5.07, "c": 8.25, "beta": 132.95}, "sites": [["Ba", "2a", 0, 0, 0], ["Ba", "2a", 0.1049, 0, 0.6018], ["Ag", "2a", 0.388, 0, 0.1962], ["Ag", "2a", 0.3904, 0, 0.5775], ["Ag", "2a", 0.7109, 0, 0.0289], ["In", "2a", 0.723, 0, 0.4015]], "relaxed_in": "r²SCAN", "starting_structure": "a calculated one from the Alexandria database"}, "ground_state": {"method": "r²SCAN", "program": "dft", "energy_above_hull_meV_per_atom": 52, "magnetic_order": "none"}, "notes_on_the_results": {"notes": ["By Löwdin's projections, In's p orbital along the axis of Vzz holds 0.77 electrons, and the two across it 0.85 each on average. These counts move charge from anions to cations, so they compare only between sites with like neighbours, and to about 0.03 electron. In our tests an imbalance of under 0.2 electron followed the gradient poorly.", "At Ba1, Ba2, Ag1, Ag2 and Ag3, a coarser mesh of k-points may change the gradient by up to a quarter, or by 0.04 × 10²¹ V/m² where it is small.", "Where the asymmetry is near 1, Vzz's sign and axis say little."]}, "run_times": {"this_property": ["r²SCAN single point with electric field gradients, 2 runs (6 atoms): 26 s (1,215 k-points) and 42 s (2,376 k-points) on 16 vCPUs (AMD EPYC).", "r²SCAN single point (6 atoms, 500 k-points): 57 s on 4 vCPUs (AMD EPYC).", "Together these used 22 vCPU-minutes."]}}